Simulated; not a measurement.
{"formula": "Ca2MgZn2", "space_group": "Cmmm", "property": "plasma frequency and Fermi velocity", "method": {"name": "r²SCAN", "program": "The DFT code and BoltzTraP2 26.3.1", "known_error": "In our tests on 28 metals, its plasma frequencies missed the measured ones by 13% in the median and were mostly too high, most of all in the magnets Fe and FeSn, at 1.7 and 2.6 times the measured."}, "notes": ["BoltzTraP2 interpolated the bands from 675 irreducible k-points. The sums over the Fermi surface are at 300 K, without spin–orbit coupling. The plasma frequency is Drude's, unscreened. All electrons are taken to have one mean free path λ, which isn't calculated. Correlations that make electrons heavier are left out."], "structure": {"cell": {"a": 4.302, "b": 14.743, "c": 4.016}, "sites": [["Ca", "4i", 0, 0.1318, 0], ["Mg", "2c", 0.5, 0, 0.5], ["Zn", "4j", 0, 0.2987, 0.5]], "relaxed_in": "r²SCAN", "starting_structure": "a calculated one from the Alexandria database"}, "values": {"plasma_frequency_eV": 4.86, "rms_fermi_velocity_1e5_m_per_s": 6.18, "resistivity_times_mean_free_path_1e-16_ohm_m2": 14.1, "lowest_plasma_frequency_eV": 3.62, "highest_plasma_frequency_eV": 5.48, "resistivity_times_mean_free_path_along_best_axis_1e-16_ohm_m2": 11.2, "resistivity_times_mean_free_path_along_worst_axis_1e-16_ohm_m2": 23.4}, "ground_state": {"method": "r²SCAN", "program": "dft", "energy_above_hull_meV_per_atom": 22, "magnetic_order": "none"}, "notes_on_the_results": {"notes": ["The plasma frequency is 5.48 eV along a, 5.28 along c and 3.62 along b, with a root mean square of 4.86. On their own k-mesh, these sums have 0.60 states per eV and atom at the Fermi level.", "The resistivity times λ is 11.2 × 10⁻¹⁶ Ω m² along a, 12.4 along c and 23.4 along b, with a harmonic mean of 14.1.", "The remaining notes are on the crystal's structure and ground state.", "Another structure of this formula, one from Alexandria in space group Immm, lies 10 meV per atom below the crystal."]}, "run_times": {"this_property": ["r²SCAN single point with band energies, 2 runs (5 atoms, 336 k-points): 13 s (bands at 110 k-points) and 15 s (bands at 288 k-points) on 4 vCPUs (AMD EPYC).", "r²SCAN single point with band energies, 3 runs (5 atoms, 336 k-points): from 7 s (bands at 320 k-points) to 8 s (bands at 675 k-points) on 16 vCPUs (AMD EPYC), summing to 22 s.", "BoltzTraP2, band interpolation and Boltzmann transport, 3 runs (5 atoms, 5 bands): from 10 s (110 irreducible k-points) to 11 s (675 irreducible k-points) on 4 vCPUs (Intel Xeon), summing to 31 s.", "Together these used 9.8 vCPU-minutes."]}}